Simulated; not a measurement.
{"formula": "C14H10N2OS", "space_group": "Pc", "property": "relaxed structure and formation energy", "method": {"name": "r²SCAN+rVV10", "program": "dft", "known_error": "On molecular and organic crystals with hydrogen in our tests, none with a Hubbard U, it put 14 formation energies 0.1 eV per atom below their measured enthalpies, and made volumes 5% too small, on average. Its competing phases and elements may have used any of our builds. Put on one zero, their energies agreed within 0.13 meV per atom in nine of ten, but about one magnetic run in fifty ended in another state."}, "notes": ["The hull is built from a list of measured and predicted phases of these elements, in the same method. Most of those were relaxed by a learned potential and then loosely by DFT, which in a few left the potential's cell as it was.", "The formation energy leaves out zero-point energy, which matters with so much hydrogen.", "The cohesive energy is relative to free atoms, and not to free molecules.", "An organic compound can lie far above the hull and still keep, since its bonds change only over high barriers.", "The groups are judged by their atoms' distances, and leave out bonds to metals.", "A label such as C1 counts that element's sites, in the structure's order.", "The formation energy is relative to graphite, H₂ molecules, O₂ molecules, N₂ molecules and orthorhombic S₈.", "Our list of phases has no other structure of this formula, so none was compared.", "In a crystal of molecules, the gap in r²SCAN+rVV10 was typically 35 to 45% narrower than by G₀W₀ in our tests."], "structure": {"cell": {"a": 8.489, "b": 6.151, "c": 11.866, "beta": 114.44}, "sites": [["C", "2a", 0, -0.0038, 0], ["C", "2a", 0.0075, 0.0512, 0.8878], ["C", "2a", 0.2412, 0.4816, 0.7035], ["C", "2a", 0.2674, 0.4915, 0.5945], ["C", "2a", 0.3097, 0.3134, 0.7872], ["C", "2a", 0.3625, 0.3329, 0.5667], ["C", "2a", 0.4043, 0.1507, 0.7609], ["C", "2a", 0.4295, 0.1621, 0.6501], ["C", "2a", 0.5608, 0.1456, 0.2876], ["C", "2a", 0.7347, 0.4486, 0.304], ["C", "2a", 0.8237, 0.3097, 0.9869], ["C", "2a", 0.8261, 0.3649, 0.8713], ["C", "2a", 0.9099, 0.1237, 0.0494], ["C", "2a", 0.9199, 0.2327, 0.8239], ["H", "2a", 0.0652, 0.1488, 0.549], ["H", "2a", 0.0824, 0.0482, 0.3523], ["H", "2a", 0.1677, 0.3906, 0.2226], ["H", "2a", 0.2128, 0.3739, 0.0315], ["H", "2a", 0.2924, 0.304, 0.8725], ["H", "2a", 0.3832, 0.3393, 0.4825], ["H", "2a", 0.684, 0.4441, 0.4753], ["H", "2a", 0.7397, 0.4144, 0.2152], ["H", "2a", 0.9029, 0.0813, 0.1358], ["H", "2a", 0.9219, 0.2781, 0.7361], ["O", "2a", 0.7402, 0.4333, 0.0366], ["N", "2a", 0.4788, 0.0238, 0.3356], ["N", "2a", 0.6484, 0.326, 0.3479], ["S", "2a", 0.5492, 0.0591, 0.1412]], "relaxed_in": "r²SCAN+rVV10", "before_relaxation": {"source": "a measured one from the Crystallography Open Database", "space_group": "Pc", "cell": {"a": 8.639, "b": 6.231, "c": 11.9, "beta": 114.49}, "sites": [["C", "2a", 0, 0.0064, 0], ["C", "2a", 0.004, 0.0637, 0.888], ["C", "2a", 0.2474, 0.4729, 0.7028], ["C", "2a", 0.2705, 0.4798, 0.5937], ["C", "2a", 0.3148, 0.309, 0.7867], ["C", "2a", 0.3641, 0.3219, 0.5664], ["C", "2a", 0.4075, 0.1475, 0.7605], ["C", "2a", 0.431, 0.1556, 0.6509], ["C", "2a", 0.5605, 0.1448, 0.2896], ["C", "2a", 0.7329, 0.4437, 0.3077], ["C", "2a", 0.8244, 0.3133, 0.9886], ["C", "2a", 0.8241, 0.3697, 0.8737], ["C", "2a", 0.9111, 0.1304, 0.0498], ["C", "2a", 0.9161, 0.2429, 0.8256], ["H", "2a", 0.0587, 0.1183, 0.5424], ["H", "2a", 0.0668, 0.0201, 0.3547], ["H", "2a", 0.184, 0.4168, 0.2196], ["H", "2a", 0.2216, 0.4061, 0.037], ["H", "2a", 0.2986, 0.3056, 0.8609], ["H", "2a", 0.3815, 0.3277, 0.4927], ["H", "2a", 0.7035, 0.4623, 0.4901], ["H", "2a", 0.7346, 0.4071, 0.2307], ["H", "2a", 0.9095, 0.0904, 0.1264], ["H", "2a", 0.918, 0.2807, 0.7488], ["O", "2a", 0.7423, 0.4316, 0.0413], ["N", "2a", 0.4825, 0.0261, 0.338], ["N", "2a", 0.6484, 0.3254, 0.3521], ["S", "2a", 0.5496, 0.0643, 0.1438]]}}, "values": {"formation_energy_eV_per_atom": -0.04, "energy_above_hull_meV_per_atom": 222, "cohesive_energy_eV_per_atom": 5.28, "band_gap_eV": 2.04, "gap_is_direct": false, "least_direct_gap_eV": 2.05, "density_g_per_cm3": 1.5, "volume_Å3_per_atom": 10.07, "magnetic_order": "none", "covalent_groups_of_non_metals_per_formula_unit": {"C14H10N2OS": 1}, "dimensions_of_bonding": 0, "is_polar": true, "nearest_neighbours_Å": {"H–O": 1.02, "C–H": 1.08, "C–N": 1.3, "C–O": 1.33, "C–C": 1.38, "C–S": 1.73}, "neighbours": {"C1, C2, C3, C4, C5, C6, C13 and C14": "1 H at 1.08 to 1.09 Å and 2 C at 1.38 to 1.41 Å (C–C–C 118 to 121°)", "C7": "1 N at 1.37 Å and 2 C at 1.40 and 1.42 Å", "C8": "2 C at 1.39 and 1.42 Å (121° apart) and 1 S at 1.73 Å", "C9": "2 N at 1.30 and 1.36 Å (121° apart) and 1 S at 1.78 Å", "C10": "1 H at 1.09 Å, 1 N at 1.30 Å and 1 C at 1.43 Å (N–C–C 120°)", "C11": "1 O at 1.33 Å and 2 C at 1.39 and 1.42 Å", "C12": "3 C (1 at 1.41, 1 at 1.42 and 1 at 1.43 Å)", "H1, H2, H3, H4, H5, H6, H8, H9 and H10": "1 C at 1.08 to 1.09 Å", "H7": "1 O at 1.02 Å, facing 1 N at 1.59 Å (O–H···N 150°)", "O": "1 H at 1.02 Å and 1 C at 1.33 Å", "N1 and N2": "2 C at 1.30 to 1.37 Å (111 to 122° apart)", "S": "2 C at 1.73 and 1.78 Å (88° apart)"}, "lowest_mixture_of_other_formulas": [{"formula": "C", "share_of_atoms": 0.5}, {"formula": "(NH4)2S", "space_group": "Fm-3m", "share_of_atoms": 0.393, "formation_energy_eV_per_atom": -0.377, "structure_is_from": "OQMD"}, {"formula": "H2O", "space_group": "R-3", "share_of_atoms": 0.107, "formation_energy_eV_per_atom": -1.067, "structure_is_from": "the Materials Project"}], "energy_above_that_mixture_meV_per_atom": 222}, "measured": ["Measured at 100 K: a = 8.639 Å, b = 6.231 Å, c = 11.900 Å and β = 114.49° (Asiri et al., Acta Crystallographica E, 2010; COD 2226617). The relaxed volume is 3.2% smaller. In the measured cell, the relaxed fractional coordinates put every atom but H within 0.09 Å of its measured place, and every H within 0.23 Å. A measured place of H is often rough, above all where it was found with X-rays, which hardly see H and put it too near the atom that it is bonded to."], "notes_on_the_results": {"notes": ["DFT reaches this structure both by itself and after a learned potential has taken the relaxation's first steps. No distortion of lower symmetry was looked for, except any that an order of spins or orbitals brings, so the crystal may be unstable against one.", "The strongest bonds, judged by their lengths, form separate C₁₄H₁₀ON₂S groups, and the shortest contact between those is H–O at 2.12 Å. Between atoms other than H it is C–O at 3.19 Å.", "No moments survive from a start with parallel spins.", "The band gap is indirect, from Γ to a point near k = (0.36, 0, −0.61). The least direct gap lies at a point near k = (0.2, 0, −0.37). Here k is in the reciprocal axes of the conventional cell."]}, "run_times": {"relaxation_and_ground_state": ["The learned potential PET-MAD, first guess at the structure, which DFT may not use (56 atoms): 42 s on 4 vCPUs (AMD EPYC).", "r²SCAN+rVV10 single point, 2 runs (56 atoms, 18 k-points, spin-polarised): 17 to 19 s each on 16 vCPUs (AMD EPYC).", "r²SCAN+rVV10 relaxation, 4 runs (56 atoms): from 15 s (12 k-points, 3 steps) to 39 s (18 k-points, 13 steps) on 16 vCPUs (AMD EPYC), summing to 1.7 min.", "r²SCAN+rVV10 single point with band energies, 3 runs (56 atoms, 24 k-points): from 13 s (bands at 10 k-points) to 33 s (bands at 56 k-points) on 16 vCPUs (AMD EPYC), summing to 66 s.", "Together these used 57 vCPU-minutes."]}}